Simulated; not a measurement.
{"formula": "Sr3GaSb3", "space_group": "Cmce", "property": "Mössbauer parameters", "of": {"nucleus": "121Sb"}, "method": {"name": "r²SCAN+rVV10", "program": "dft", "known_error": "In our tests its isomer shifts missed 16 measured ones by 0.5 mm/s on average, and its quadrupole couplings missed 83 measured ones of various elements, three of them Sb's, by 10% in the median."}, "notes": ["The parameters are for atoms at rest. Velocities are for the γ ray of 37.13 keV. The coupling is eQVzz, for the ground level's tabulated quadrupole moment Q of −543 mb (Stone, IAEA, INDC(NDS)-0833, 2021). A site's number counts its element's sites in the structure's order.", "The isomer shift is against InSb, from the density at the nucleus by a straight line that is fitted to the measured shifts of 16 sites. In our tests that line put InSb itself at +0.47 mm/s, and not at zero. How well it ranks similar crystals hasn't been tested.", "Spin–orbit coupling is left out, which can move the gradients at and beside Sb. In our tests it moved some heavy elements' by next to nothing, and Bi's in Bi₂Se₃ by over half.", "The remaining notes are on the crystal's structure and ground state.", "The ground state's band edges weren't searched for again with spin–orbit coupling, so its gap with that may be too wide. The ground state's two gaps alone don't show whether spin–orbit coupling has inverted the bands.", "With spin–orbit coupling a gap in r²SCAN+rVV10 is usually too narrow, unless the bands are inverted, so it needn't be nearer the real one than the gap without."], "caution": "The crystal's structure or ground state is in some doubt; see the notes after the results.", "structure": {"cell": {"a": 20.444, "b": 6.862, "c": 13.488}, "sites": [["Sr", "8f", 0, 0.1953, 0.1432], ["Sr", "16g", 0.175, 0.202, 0.872], ["Ga", "8d", 0.4122, 0, 0], ["Sb", "8f", 0, 0.2093, 0.3915], ["Sb", "16g", 0.1612, 0.2149, 0.6237]], "relaxed_in": "r²SCAN+rVV10", "starting_structure": "a calculated one from the Alexandria database"}, "values": {"sites": {"Sb1": {"isomer_shift_mm_per_s": 0.85, "quadrupole_coupling_mm_per_s": 10.6, "Vzz_1e21_V_per_m2": -24.2, "asymmetry": 0.56, "Vzz_axis": "at 89° to its shortest bond (to Ga)"}, "Sb2": {"isomer_shift_mm_per_s": 1.08, "quadrupole_coupling_mm_per_s": -11.17, "Vzz_1e21_V_per_m2": 25.5, "asymmetry": 0.19, "Vzz_axis": "towards a neighbouring Ga"}}, "mean_isomer_shift_mm_per_s": 1.0}, "ground_state": {"method": "r²SCAN+rVV10", "program": "dft", "energy_above_hull_meV_per_atom": 5, "magnetic_order": "none"}, "notes_on_the_results": {"notes": ["By Löwdin's projections, Sb1's valence shell holds 1.47 s and 3.75 p electrons, of which the p orbital along the axis of Vzz holds 1.45 electrons, and the two across it 1.15 each on average; Sb2's valence shell holds 1.47 s and 3.91 p electrons, of which the p orbital along the axis of Vzz holds 1.08 electrons, and the two across it 1.41 each on average. These counts move charge from anions to cations, so they compare only between sites with like neighbours, and to about 0.03 electron. In our tests such counts followed large changes of a gradient, but not always those of about 10%. In a few test crystals an s electron was worth about −19 mm/s of shift, and a p electron +1.", "The remaining notes are on the crystal's structure and ground state.", "The crystal lies 5 meV per atom above another structure of this formula, a measured one (COD 7222863) in space group P2_1/c.", "In r²SCAN+rVV10, a gap as narrow as this crystal's is often half the real one, or less."]}, "run_times": {"this_property": ["r²SCAN+rVV10 single point with electric field gradients (28 atoms, 48 k-points): 33 s on 16 vCPUs (AMD EPYC).", "r²SCAN+rVV10 single point (28 atoms, 48 k-points): 35 s on 16 vCPUs (AMD EPYC).", "Together these used 18 vCPU-minutes."]}}